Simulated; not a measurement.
{"formula": "MnPtZn2", "space_group": "Pmmn", "property": "altermagnetism and spin splitting", "method": {"name": "r²SCAN", "program": "dft", "known_error": "Its classing of a given order agreed with a second analysis for all 137 antiferromagnets in our tests, so it is as sure as the calculated order and structure."}, "notes": ["The values leave out spin–orbit coupling.", "The remaining notes are on the crystal's structure and ground state.", "r²SCAN can give a metal moments that are too large, or that the real one lacks, and can choose the wrong order."], "caution": "The crystal's structure or ground state is in some doubt; see the notes after the results.", "values": {"is_altermagnet": false, "largest_spin_moment_within_a_sphere_μB": 3.92}, "structure": {"origin_choice": 2, "cell": {"a": 4.429, "b": 5.505, "c": 4.656}, "sites": [["Mn", "2a", 0.25, 0.25, 0.1568], ["Pt", "2b", 0.25, 0.75, 0.1821], ["Zn", "4e", 0.25, 0.5033, 0.673]], "relaxed_in": "r²SCAN", "starting_structure": "a calculated one from the Open Quantum Materials Database"}, "ground_state": {"method": "r²SCAN", "program": "dft", "energy_above_hull_meV_per_atom": 0, "magnetic_order": "antiferromagnetic"}, "notes_on_the_results": {"notes": ["In the calculated order, spins are opposed in half of the Mn–Mn pairs at 3.82 Å and in none at 4.43 Å. The real crystal's pattern can be another.", "It isn't an altermagnet, since a translation takes one spin's atoms to the other's, which makes the two spins' bands the same at every k-point. None of the orders that were searched is one.", "The remaining notes are on the crystal's structure and ground state.", "Learned potentials relaxed some other structures of this formula and put them higher, and DFT didn't calculate them, so one may still be lower.", "A non-collinear magnetic order, of which none was calculated, is likely to be lower.", "In its magnetic order, a distortion strains the crystal by up to 0.5% and shifts atoms by up to 0.05 Å, which is averaged out in the structure that is given."]}}